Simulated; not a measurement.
{"formula": "Y2VCo16", "space_group": "R3m", "property": "magnetic ground state among collinear orders", "method": {"name": "r²SCAN", "program": "dft", "known_error": "On metals of V to Ni other than oxides and halides in our tests, it told rightly whether a magnet has a net moment or is an antiferromagnet in 82 of 96, made strong magnets' net moments 14% too large on average, and gave moments to 13 of 22 that have no magnetic order. Its competing phases and elements may have used any of our builds. Put on one zero, their energies agreed within 0.13 meV per atom in nine of ten, but about one magnetic run in fifty ended in another state."}, "notes": ["The moments are spins alone, and a site's is that within a sphere whose radius is about 0.4 of its atom's shortest bond.", "A label such as Y1 counts that element's sites, in the structure's order.", "Moments that are too large can reverse the polarisation's sign, as they do in iron.", "r²SCAN puts the magnetic metals Cr, Fe and Co too low in energy beside many of their compounds, so one that has been made can seem unstable, most of all where that element is among its competing phases.", "In our tests r²SCAN made most magnetic metals' net moments too large, a few by over half. A weak moment can be several times too large, and even a large one may not be real."], "caution": "Some of these results are doubtful; see the notes after them.", "structure": {"cell": {"a": 8.28, "c": 12.199}, "sites": [["Y", "3a", 0, 0, 0], ["Y", "3a", 0, 0, 0.3084], ["V", "3a", 0, 0, 0.5661], ["Co", "3a", 0, 0, 0.7521], ["Co", "9b", 0.1647, 0.8353, 0.8317], ["Co", "9b", 0.1676, 0.8324, 0.1476], ["Co", "9b", 0.1675, 0.8325, 0.4905], ["Co", "18c", 0.0363, 0.3702, 0.3257]], "relaxed_in": "r²SCAN", "starting_structure": "a guess, made by putting other elements into another crystal's structure, and relaxing or resizing it with learned potentials"}, "values": {"magnetic_order": "ferrimagnetic", "kind_of_order_is_decided_in_this_method": true, "net_moment_μB_per_formula_unit": 24.52, "magnetisation_T": 1.18, "site_moments_μB": {"Y1": -0.27, "Y2": -0.25, "V": -1.33, "Co1": 1.74, "Co2": 1.9, "Co3": 1.83, "Co4": 1.8, "Co5": 1.87}, "spin_polarisation_at_fermi_level_percent": -52, "list_of_orders": [{"order": "the ground state's order (spins opposed in all of the Co1–V pairs at 2.27 Å, none of the Co2–Co4 pairs at 2.37 Å, none of the Co4–Co5 pairs at 2.37 Å, none of the Co3–Co4 pairs at 2.39 Å and none of the Co4–Co5 pairs at 2.41 Å)", "energy_meV_per_magnetic_atom": 0}, {"order": "spins opposed in none of the Co1–V pairs at 2.27 Å, none of the Co2–Co4 pairs at 2.37 Å, none of the Co4–Co5 pairs at 2.37 Å, none of the Co3–Co4 pairs at 2.39 Å and all of the Co4–Co5 pairs at 2.41 Å (0.5 μB on V)", "energy_meV_per_magnetic_atom": 113}, {"order": "spins opposed in all of the Co1–V pairs at 2.27 Å, 1/3 of the Co2–Co4 pairs at 2.37 Å, 1/3 of the Co4–Co5 pairs at 2.37 Å, 1/3 of the Co3–Co4 pairs at 2.39 Å and 1/3 of the Co4–Co5 pairs at 2.41 Å", "energy_meV_per_magnetic_atom": 148}]}, "ground_state": {"method": "r²SCAN", "program": "dft", "energy_above_hull_meV_per_atom": 10}, "notes_on_the_results": {"notes": ["By their coarse meshes of k-points, the list's energies can be several meV off.", "The polarisation is averaged over about 0.1 eV, and is negative since it favours the minority spin.", "Spins are opposed in all of the Co1–V pairs at 2.27 Å and in none of the Co2–Co4 pairs at 2.37 Å.", "This is the lowest state found from 74 collinear starts. The list's distances and energies, per V or Co atom, are from rougher runs with fewer k-points, on the structure relaxed from parallel spins. Some spins of a parallel start turned over by themselves, so there is no relaxed parallel state to compare with. The list leaves out further states, from +150 up."]}}